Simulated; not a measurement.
{"formula": "Sr3Mn2CmO8", "space_group": "Amm2", "property": "magnetic ground state among collinear orders", "method": {"name": "r²SCAN+U (U = 1.7 eV on Mn)", "program": "dft", "known_error": "On oxides and halides with a U in our tests, it told rightly whether a magnet has a net moment or is an antiferromagnet in 158 of 184, missed measured ordered moments by 0.3 μB on average, and gave an order to 10 of 11 that really have none."}, "notes": ["The moments are spins alone, and a site's is that within a sphere whose radius is about 0.4 of its atom's shortest bond.", "A label such as Mn1 counts that element's sites, in the structure's order.", "The values with spin–orbit coupling rest on a further run, with no atom moved and the spins started along c. All the others leave it out.", "The polarisation is averaged over about 0.1 eV.", "Nearly all the compounds of Cm from which the hull is built are copies of like elements' compounds, so a missing competing phase is likelier than usual."], "caution": "Some of these results are doubtful; see the notes after them.", "values": {"magnetic_order": "ferrimagnetic", "kind_of_order_is_decided_in_this_method": false, "net_moment_μB_per_formula_unit": 0.0, "site_moments_μB": {"Mn1": 3.04, "Mn2": 3.09, "Cm": -6.43, "O3": -0.05}, "spin_polarisation_at_fermi_level_percent": 100, "whole_band_gap_of_the_insulating_spin_eV": 3.04, "with_spin_orbit": {"sizes_of_spin_moments_μB": {"Mn": 3.06, "Cm": 6.25}, "net_spin_moment_μB_per_formula_unit": 0.16}, "without_it_on_the_same_k_points": {"sizes_of_spin_moments_μB": {"Mn": 3.07, "Cm": 6.43}, "net_spin_moment_μB_per_formula_unit": 0.0}, "list_of_orders": [{"order": "the ground state's order (spins opposed in all of the Cm–Mn1 pairs at 3.21 Å, all of the Cm–Mn2 pairs at 3.21 Å, none of the Mn1–Mn2 pairs at 3.86 Å, all of the Cm–Mn2 pairs at 4.43 Å and none of the Cm–Cm pairs at 5.46 Å)", "energy_meV_per_magnetic_atom": -8.5}, {"order": "spins opposed in all of the Cm–Mn1 pairs at 3.21 Å, all of the Cm–Mn2 pairs at 3.21 Å, none of the Mn1–Mn2 pairs at 3.86 Å, none of the Cm–Mn2 pairs at 4.43 Å and none of the Cm–Cm pairs at 5.46 Å", "energy_meV_per_magnetic_atom": -6.0}, {"order": "spins opposed in none of the Cm–Mn1 pairs at 3.21 Å, none of the Cm–Mn2 pairs at 3.21 Å, none of the Mn1–Mn2 pairs at 3.86 Å, all of the Cm–Mn2 pairs at 4.43 Å and none of the Cm–Cm pairs at 5.46 Å", "energy_meV_per_magnetic_atom": -0.4}, {"order": "parallel spins", "energy_meV_per_magnetic_atom": 0}]}, "structure": {"cell": {"a": 5.46, "b": 5.458, "c": 12.248}, "sites": [["Sr", "2a", 0, 0, 0], ["Sr", "2a", 0, 0, 0.2861], ["Sr", "2b", 0.5, 0, 0.4969], ["Mn", "2a", 0, 0, 0.6409], ["Mn", "2b", 0.5, 0, 0.1405], ["Cm", "2b", 0.5, 0, 0.7787], ["O", "2a", 0, 0, 0.4848], ["O", "2a", 0, 0, 0.8018], ["O", "2b", 0.5, 0, 0.2995], ["O", "2b", 0.5, 0, 0.9727], ["O", "8f", 0.2565, 0.2448, 0.6459]], "relaxed_in": "r²SCAN+U (U = 1.7 eV on Mn)", "starting_structure": "a guess, made by putting other elements into another crystal's structure, with its cell estimated from like compounds, by learned potentials and a fit to DFT's volumes"}, "ground_state": {"method": "r²SCAN+U", "program": "dft", "energy_above_hull_meV_per_atom": 0}, "notes_on_the_results": {"notes": ["Another order lies about as low in the rougher runs, and the net moment is small, so the kind of order isn't decided.", "By their coarse meshes of k-points, the list's energies can be several meV off.", "Spins are opposed in all of the Cm–Mn1 pairs at 3.21 Å and in all of the Cm–Mn2 pairs at 3.21 Å. The pairs that O bridges at over 140° are Mn–O–Mn at 3.86 Å (175°), all parallel; Cm–O–Mn at 4.43 Å (180°), all opposed; and Cm–O–Cm at 5.46 Å (168 to 169°), all parallel.", "This is the lowest state found from 18 collinear starts. The list's distances and energies, per Mn or Cm atom, are from rougher runs with fewer k-points, on the structure relaxed from parallel spins. With the full k-points, and relaxed only where that promised a gain, this state lies 8.6 meV per Mn or Cm atom below parallel spins. Relaxing this order promised next to no gain, so its structure is the one to which the parallel start relaxed. The list leaves out further states, from +78 up.", "The electrons with a U may settle in several states, and this is the lowest that a search found in this cell.", "It is a half-metal, with its gap in the spin of the negative moments.", "The crystal comes out as a metal with its U, which suits insulators: a U favours moments, and an order of charges or orbitals that would open a gap can be missed."]}}